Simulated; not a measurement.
{"film": "amorphous In–Ga–Zn oxide (In:Ga:Zn = 1:3:2)", "defect": "one H in an oxygen vacancy", "series": "Single H atoms in oxygen vacancies in amorphous In–Ga–Zn oxide (In:Ga:Zn = 1:3:2), from site to site", "method": "Plane-wave PAW DFT in our DFT code, at the one k-point (¼, ¼, ¼) and at the film's own fixed lattice. r²SCAN found the structures, with the middle of a smooth cutoff at 330 eV in the searches and then at 540 eV. HSE06, DD-PBE0 and HISS are single points at those structures, at 510 eV. DD-PBE0 has 1/ε∞ = 0.294 of exact exchange, by the film's calculated ε∞, and HISS is a double range-separated hybrid. An even number of electrons was relaxed without spin, and then tested for a lower magnetic state in r²SCAN, but in the hybrids only at saddles with a narrow gap. \"HSE06, relaxed\" is no single point, but has each structure converged again in HSE06. At each charge DFT relaxed starting structures about the site, and for a full shell that stayed there a learned potential proposed more. The lowest form at the site was taken, which needn't be the lowest in the cell. Where hops were searched, it then settled, step by step, into any lower minimum that it reaches with its electrons kept, either over less than 0.2 eV or, if that minimum is no hop away, by a way no higher than its lowest hop. Values are for the settled form unless they say otherwise. Only forms with the H on metal were searched, and a hydroxyl beside trapped electrons may lie lower. Further electrons count as the defect's if a metal within 4.2 Å of the H has a good share of them, so their trap may be a new bond beside it. Some starts at −1 moved metals or an O by 1 to 3 Å to make room for one, and how fast such a form arises is unknown. The learned potential followed up only the first round of those starts, and only where that gave a new or lower form. A formation energy has the Fermi level at the conduction edge, counts O from ½O₂ and H from ½H₂ at rest, and has Kumagai and Oba's correction for a charge's images. A level (q/q′) is the Fermi level at which those charges tie. Levels are counted from the same method's conduction edge in the perfect cell, with its atoms at rest, so a negative one is in the gap and a positive one in the band. That edge is at Γ, from a 2×2×2 mesh. Electrons that spread over more than a quarter of the atoms are the band's, and give no value. Atoms' shares and charges, lengths and harmonic wavenumbers are r²SCAN's. A free energy adds the ideal gas and three modes for each atom that comes or goes, and no other change in the film's vibrations or edges. To see whether the glass itself had relaxed, each full shell's form was undone, with any missing O put back in the best of up to 25 holes. A form one hop away wasn't, and may include such a gain. It's the end of one of the lowest few hops, and others may end lower. In, Ga and Zn count as bonded to O within 2.65, 2.35 and 2.5 Å, and to H within 2.45, 2.2 and 2.25. A bond to O is broken or made if it passes that by 0.15 Å on both sides. Coordinates are in Å from the O, the vacant site, the H or the middle of two H.", "film's_making": "The film is modelled by 8 cubic, periodic and stoichiometric cells of 168 atoms, with no surface and no hydrogen of their own. A learned potential cooled each from a melt, at 10 K/ps from 1,900 to 700 K, at no pressure. r²SCAN relaxed the cells to zero pressure, though a cube keeps a shear stress of about 1 GPa, and aged them: it put a vacancy (neutral, and +2) or a proton at each O, or a hydride beside each metal atom, relaxed, undid that and relaxed again, and kept any form that was over 0.04 eV lower with no O–O or metal–metal bond. A wider search can still find lower ones. A sputtered or ALD film isn't made so, and its structure may differ.", "known_errors": "At 34 sites r²SCAN's search was repeated with twice the effort and another seed. Of their 60 forms, 49 kept their energy within 0.05 eV. Seven came out lower, by up to 0.4 eV (about 30% of r²SCAN's gap), and four higher, by up to 0.75. Forms in five compositions were relaxed again in cells eight times as large, in r²SCAN at the lower cutoff and with no new search. Some bare vacancies then gave their electrons to the band, and fell by 0.4 to 1.5 eV (30% of r²SCAN's gap or more), so the small cell can hold forms that a film wouldn't. They were all three neutral ones whose filled level lay within 0.3 eV of the conduction edge, three of 13 from there to 0.7, and seven of nine at +1 within 0.6, but none of 13 deeper forms. With electrons kept at the defect, 39 levels moved by 0.05 eV (root mean square; 4% of that gap), and 81 formation energies by 0.06, but 20 others, in which more than five atoms move over 0.5 Å, by 0.18 (15%). At the same structures, 16 r²SCAN levels differed in VASP by 0.04 eV, and 40 formation energies by 0.07 (root mean squares; 3 and 5% of the gap). From each method's conduction edge, 29 levels lay on average 0.57 eV higher in r²SCAN than in the RPA with G₀W₀'s edge, and 0.40 higher in HSE06 (19 and 14% of G₀W₀'s gap). DD-PBE0's and HISS's differed from the RPA's by 2 and 5% of it (root mean squares), though their gaps are 17% wider. Those tests were made before starts that rearrange the film were added at −1. With about twice the starts, that form's energy then stayed within 0.05 eV at 11 of 16 sites, fell at two, by up to 0.7 eV (about half of r²SCAN's gap), and rose at three, by up to 0.5. In cells eight times as large, 20 forms with two electrons trapped beside one H were relaxed again too. Five of the nine whose filled level lay over r²SCAN's conduction edge or within 0.3 eV of it gave them to the band, but none of 11 deeper ones. With their electrons kept, their levels moved by 0.05 eV (root mean square; 3% of r²SCAN's gap). ", "lab_check": "We found no measured thermodynamic level or formation energy of this defect in an amorphous film, so those and their trends with composition are unchecked. In crystalline ZnO, r²SCAN makes H on an O site a shallow donor, as is observed. Five of hydrogen's harmonic wavenumbers in crystalline ZnO and In₂O₃ were 5.3% from measured ones in r²SCAN (root mean square, with the stretches' anharmonicity taken out), which just misses our bar of 5%. This defect's two were 8% low and 5% high. HSE06's gap of amorphous InGaZnO₄ is 21% under measured ones, and DD-PBE0's and HISS's are 8 to 9% over.", "cell": {"atoms": "In12 Ga36 Zn24 O96", "side_Å": 12.78, "film's_density_g/cm³": 5.48}, "site": "cell 3, site 156 (Ga3), an O that was chosen at random, apart from its cell's others", "that_O_in_the_perfect_film": {"its_metals_(and_how_many_O_each_has)": "Ga at 1.86 Å (4 O), Ga at 1.88 Å (4 O), Ga at 1.90 Å (4 O)", "Bader_charge_e": -1.31, "electron's_potential_energy_over_the_mean_at_O_eV": -0.41, "atoms_within_3.5_Å_xyz": "O 0.00 0.00 0.00; Ga -1.54 -0.33 0.99; Ga -0.25 -0.52 -1.79; Ga 1.13 1.53 0.02; O 2.13 0.90 1.46; O -0.27 2.76 0.23; O 1.14 0.45 -2.54; O -2.61 -1.27 -0.23; O -0.16 -2.30 -1.90; O -1.76 0.27 -2.42; O -2.30 1.23 1.57; O 2.26 -2.23 0.69; O -2.06 -1.57 2.26; Ga 3.06 -0.72 1.45"}, "cell's_gap_eV": {"r²SCAN": 1.78, "HSE06": 2.94, "DD-PBE0": 4.08, "HISS": 3.87, "HSE06, relaxed": 3.0}, "calculated_static_permittivity_in_the_correction": 11.3, "charges": [{"charge": "+1", "starting_structures": "28", "hydrogen_is": "H on metal", "hydrogen": [{"nearest_O_Å": 2.704, "its_metals": "Ga at 1.65 Å (3 O), Ga at 1.85 Å (3 O)", "Bader_charge_e": -0.46}], "from_the_chosen_site_Å": 0.43, "film's_change": {"furthest_move": "O by 0.58 Å", "move_over_0.5_Å": "1 O", "bonds_made": "1 Ga–O"}, "atoms_within_3.5_Å_xyz": "H 0.00 0.00 0.00; Ga -1.43 -0.10 0.83; Ga -0.09 -0.21 -1.84; Ga 1.73 1.93 -0.49; O -2.47 -1.01 -0.43; O 1.35 0.93 -2.19; O 2.22 1.18 1.15; O 0.08 -1.96 -1.98; O -2.01 1.55 1.27; O 0.13 2.93 -0.13; O -1.54 0.63 -2.49; O 2.40 -1.89 0.49; O -1.97 -1.28 2.09; Ga 3.24 -0.40 1.24", "H's_wavenumbers_cm⁻¹": [1572, 984, 677], "formation_energy_eV": {"r²SCAN": 3.91, "HSE06": 4.05, "DD-PBE0": 4.6, "HISS": 4.85, "HSE06, relaxed": 4.09}, "of_which_the_images'_correction_in_r²SCAN_eV": 0.13, "to_add_for_a_free_energy_eV": {"for its O, against 0.2 bar of O₂": {"100 °C": -0.4}, "for its H, against 0.05 bar of H₂": {"100 °C": 0.32, "250 °C": 0.44}, "note": "Those two gases can't be in equilibrium together. In H₂, water sets a far lower potential for O, which wasn't calculated."}}, {"charge": "0", "starting_structures": "12, of which 1 gave electrons to the conduction band", "hydrogen_is": "H on metal", "hydrogen": [{"nearest_O_Å": 2.585, "its_metals": "Ga at 1.55 Å (3 O)", "Bader_charge_e": -0.38}], "trapped_electrons": {"of_the_highest_filled_level": "Ga with 3 O has 22% (and gains 0.41 e), Ga with 3 O has 16% (and gains 0.35 e)", "closest_of_those_metals": "Ga–Ga at 2.72 Å, against 3.07 in the perfect film"}, "from_the_chosen_site_Å": 0.89, "film's_change": {"furthest_move": "O by 0.34 Å"}, "trapped_electrons'_Kohn–Sham_level_eV": {"r²SCAN": -0.76, "HSE06": -1.47, "DD-PBE0": -2.52, "HISS": -2.2, "HSE06, relaxed": -1.37}, "formation_energy_eV": {"r²SCAN": 4.67, "HSE06": 4.61, "DD-PBE0": 4.68, "HISS": 4.94, "HSE06, relaxed": 4.6}}, {"charge": "−1", "starting_structures": "54, of which 7 gave electrons to the conduction band, 5 trapped their charge elsewhere in the film and 2 went to another place or bonding", "hydrogen_is": "H on metal", "hydrogen": [{"nearest_O_Å": 2.527, "its_metals": "Ga at 1.53 Å (3 O)", "Bader_charge_e": -0.37}], "trapped_electrons": {"of_the_highest_filled_level": "Ga with 3 O has 21% (and gains 0.64 e), Ga with 3 O has 18% (and gains 0.59 e)", "closest_of_those_metals": "Ga–Ga at 2.40 Å, against 3.07 in the perfect film"}, "from_the_chosen_site_Å": 1.52, "film's_change": {"furthest_move": "O by 0.56 Å", "move_over_0.5_Å": "1 O"}, "atoms_within_3.5_Å_xyz": "H 0.00 0.00 0.00; Ga -1.52 -0.05 -0.11; O 2.21 1.22 -0.20; Ga 1.13 1.74 -1.70; O 0.46 -2.00 1.75; O -2.33 1.59 0.11; O -2.35 -1.23 1.06; O -2.49 -0.88 -1.52; O 2.24 -1.94 -0.83; Ga 0.05 0.10 -3.09; Ga 3.06 -0.42 -0.10; Ga 1.32 -0.74 2.79; O -0.15 3.07 -1.25; Ga 1.62 -2.93 0.65; Zn -1.38 -1.80 2.58", "H's_wavenumbers_cm⁻¹": [2074, 663, 499], "trapped_electrons'_Kohn–Sham_level_eV": {"r²SCAN": -0.69, "HSE06": -1.43, "DD-PBE0": -2.46, "HISS": -2.09, "HSE06, relaxed": -1.41}, "formation_energy_eV": {"r²SCAN": 4.31, "HSE06": 3.98, "DD-PBE0": 3.57, "HISS": 3.9, "HSE06, relaxed": 3.94}, "of_which_the_images'_correction_in_r²SCAN_eV": 0.12, "to_add_for_a_free_energy_eV": {"for its O, against 0.2 bar of O₂": {"100 °C": -0.4}, "for its H, against 0.05 bar of H₂": {"100 °C": 0.31}, "note": "Those two gases can't be in equilibrium together. In H₂, water sets a far lower potential for O, which wasn't calculated."}}], "level_(+1/−1)_from_the_conduction_edge_eV": {"r²SCAN": 0.2, "HSE06": -0.04, "DD-PBE0": -0.52, "HISS": -0.48, "HSE06, relaxed": -0.08}, "stable_charge_at_the_conduction_edge,_before_any_hop": {"r²SCAN": "+1", "HSE06": "−1", "DD-PBE0": "−1", "HISS": "−1", "HSE06, relaxed": "−1"}, "those_methods_agree_on_it": false, "formation_energy_of_this_site's_vacancy_with_no_H,_before_any_settling_elsewhere,_by_charge_eV": {"+2": {"r²SCAN": 4.5, "HSE06": 4.87, "DD-PBE0": 5.96, "HISS": 6.24, "HSE06, relaxed": 4.82}, "0": {"r²SCAN": 4.22, "HSE06": 4.14, "DD-PBE0": 4.27, "HISS": 4.69, "HSE06, relaxed": 4.13}}, "energy_of_filling_it_from_H₂,_for_each_H,_with_electrons_at_the_conduction_edge_eV": {"from charge 0 to +1": {"r²SCAN": -0.31, "HSE06": -0.09, "DD-PBE0": 0.34, "HISS": 0.16, "HSE06, relaxed": -0.05}, "from charge +2 to +1": {"r²SCAN": -0.6, "HSE06": -0.82, "DD-PBE0": -1.35, "HISS": -1.4, "HSE06, relaxed": -0.73}}, "repeats": [{"method": "r²SCAN in VASP 6.6.1, with its usual PAW potentials (In_d, Ga_d, Zn, O and H), at 600 eV and at the same k-point and structures. Where a filled level lies within 0.5 eV of the conduction edge, the lower of a singlet and a triplet is taken. A charged cell's PBEsol start warns of BRMIX, as it begins from neutral atoms. The gases, the alignment, the gap and the edge are VASP's own, the last two from a run at Γ alone.", "cell's_gap_eV": 1.73, "formation_energy_by_charge_eV": {"+1": 3.9, "−1": 4.29}, "level_(+1/−1)_from_the_conduction_edge_eV": 0.2}], "note_on_the_runs": "A run of rough relaxations has up to four, with the time of all and the steps of the longest.", "run_times": ["rough r²SCAN relaxations of a search, in our DFT code, 20 runs (168 atoms): 55 to 453 s each on 8 vCPUs (AMD EPYC).", "relaxations with a learned potential, and not DFT, 2 runs (168 atoms): 3 to 4 s each on one shared H100.", "rough r²SCAN relaxations of a search, in our DFT code, 18 runs (168 atoms): 165 to 2,401 s each on 4 vCPUs (AMD EPYC, Intel Xeon).", "r²SCAN relaxation and single point, in our DFT code, 4 runs (168 atoms): 192 to 425 s each on 8 vCPUs (AMD EPYC).", "single points in HSE06, DD-PBE0, HISS, with the search for lower states, in our DFT code, 4 runs (168 atoms): 39 to 125 s each on one H200.", "HSE06 relaxation and single point, in our DFT code, 4 runs (168 atoms): 19 to 64 s each on one H200.", "r²SCAN force constants by finite differences, in our DFT code, 3 runs (168 atoms): 230 to 428 s each on 8 vCPUs (AMD EPYC, Intel Xeon).", "the molecule O₂ in each method, in our DFT code (2 atoms): 68 s on one H200.", "the molecule H₂ in each method, in our DFT code (2 atoms): 68 s on one H200.", "single points in r²SCAN, HSE06, DD-PBE0, HISS, with the search for lower states, in our DFT code (168 atoms): 130 s on one H200.", "single points in HSE06, with the search for lower states, in our DFT code (168 atoms): 36 s on one H200."]}